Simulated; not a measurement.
{"property": "capture of carriers at a defect's level", "host": "Hf₀.₅Zr₀.₅O₂ in hafnia's polar orthorhombic form, with Hf and Zr in alternate (001) planes", "formula": "HfZrO4", "space_group": "Pc", "defect": "Y on a site of Zr next to an interstitial H", "symbol": "Y_Zr–H_i", "level": "(-1/-2)", "method": "Every value is calculated by DFT, and not measured, in our plane-wave PAW DFT code. Each is under its method's name: the screened hybrid HSE06; DD-r²SCAN, which is r²SCAN with a share of 1/ε∞ = 0.205 of unscreened exact exchange; the middle-range hybrid HISS; or plain r²SCAN, whose gap is too narrow. The cell has 144 sites, on r²SCAN's lattice, with one mean-value k-point and smooth cutoffs centred on 510 eV (HSE06 and HISS) and 540 eV (DD-r²SCAN and r²SCAN). Each charge's start came from a search of many sites, shapes and spins in r²SCAN and HSE06, on an earlier build. HSE06 relaxed those starts. To find two states that a downhill path joins, one charge's structure is then given the other charge and relaxed. Each method relaxed both states at those spins, and followed each along the line through the minima, with closed shells kept unpolarised. Lower electronic states were searched for at both minima's structures, and not at the other points. The points take a looser SCF tolerance than the default, which moved a test's energy by under 0.2 meV. Where the carrier leaves its orbital on the defect, the difference of the two curves is extended as a straight line. Levels have Kumagai and Oba's correction (Phys. Rev. B 89, 195205), and count from that method's own band edges. The ions beyond the cell are added, as a second vibration that a point charge displaces, to the relaxation energies, Huang–Rhys factors, light, barriers and cross-sections. Cross-sections follow Alkauskas, Yan and Van de Walle (Phys. Rev. B 90, 075202), on each method's anharmonic curves. All take HSE06's electron–phonon coupling with the bands within 26 meV of the edge, uncorrected for the cell's charge, and a point charge's Sommerfeld factor at HSE06's harmonic mean mass. That analysis is by our own code. There is no spin–orbit coupling, dispersion term, vibrational entropy or narrowing of the gap by vibrations.", "lab_check": {"result": "This kind missed most of the marks that were set before it was compared with measurements. Only its levels passed. The figures are HSE06's, mostly for Si, Ge and GaN, and no gate oxide or silicon nitride was checked.", "levels": "Passed in HSE06 and DD-r²SCAN, and missed in the other two. 55 of 57 were found, and missed by 0.13 eV on average (10% of the gap), and by up to 0.67. DD-r²SCAN's missed by 0.13, HISS's by 0.18 and r²SCAN's by 0.28. Differences within a host missed by 0.14 eV, which is 90% of their mean size, though those over 0.2 eV had the right sign in 93% of pairs. The only three in oxides (Ga₂O₃ and ZnO) were all about 0.4 eV too shallow (34 to 71% of their depth). HSE06's gaps of GaN and AlN are 8% too narrow, and the other hybrids' 5 to 16% too wide. Oxides' gaps may be further off.", "relaxation_energies": "Missed. 20 were too large by 0.17 eV on average (53% of the measured mean), as an offset and not a factor, and the other hybrids' were larger still. In GaN about 0.07 eV of that comes from how the measured ones are defined. Changes within a host were good to 28%, and those over 0.1 eV had the right sign in 96% of pairs. Ten phonon energies were 37% too low, largely as they leave out the ions beyond the cell.", "light": "Missed. All 16 energies were too low, by 0.45 eV on average (17%; DD-r²SCAN's missed by 12% and HISS's by 11%) and by up to 1.3 in ZnO, though changes over 0.2 eV within a host all had the right sign. Ten widths in GaN were within 11% on average, but their order was unreliable.", "cross_sections": "Missed badly. 30 of 44 got a value. The 16 that release under three times their relaxation energy were off by a median factor of 10, and by up to 10⁵. The other 14 were off by a median factor of about 6,000, and by up to 10¹⁰ or more, nearly all too low, as were all 7 at attractive centres.", "barriers": "Missed. The cross-sections' own had a value for only 11, which missed by 0.02 eV on average, or as much as their size. Of the 16 classical barriers on the curves, 8 were under 0.1 eV, and the rest were 0.12 to 2.3 eV. So a high barrier or a small cross-section here doesn't show that the real capture is slow."}, "known_error": "A random sample, of 69 levels of 25 defects, was repeated in HSE06 in a cell about twice as large, at one k-point. In gaps over 2 eV the levels moved by 0.3% of the gap on average, the relaxation energies by 1.5% of their mean and the barriers by 5% of theirs. In narrower gaps those were 1.3%, 7% and 27%, the last mostly in a few cases. Cross-sections typically moved under twofold, but at worst by over 10⁵ (in Ge). By the later, fuller set of those repeats, about one in nine distances between the minima, and one in seven Huang–Rhys factors, moved by 10% or more. Searching 26 crossings in all coordinates changed their barriers by about 20% of their mean, and lowered 5 by over 0.1 eV. In a small cell, VASP's HSE06 repeated 172 sums of the two relaxation energies to 0.3% of their mean in the wider gaps, and to 0.5% in the narrower. In one more it ended in another electronic state, and was 55% higher. A barrier that rests on an extended curve is rough. Searching 61 defects again, with three times the random moves, found a lower state at 7 of their 183 stable charges (4%).", "definitions": "Q is the mass-weighted distance along the straight line from the higher charge's minimum (x = 0) to the lower's (x = 1). A charge's relaxation energy is its energy at the other's structure above its own minimum. Its phonon energy is from the cell's curvature along Q about that minimum, and its Huang–Rhys factor counts the phonons in its relaxation. A barrier on the curves is the least classical energy at which the two states meet, with the carrier at its band's edge. Tunnelling or a crossing off the line can make a real activation energy far lower, and a repulsive centre's field adds to it. Marcus's is (released − λ)²/4λ, for the mean relaxation energy λ, where the two are within twofold. A capture is inverted if it releases more than the final charge's relaxation energy. Light's energies are vertical ones, between the level and that band's edge. They're given where they lie in the gap and both charges keep the carrier on the defect, and don't show that it glows. A width is at half height, for a Gaussian. It takes one vibration along the line for all those in the cell, and so is narrower than they would give wherever soft and stiff ones both take part. A cross-section is for direct capture by many phonons alone, into one final structure, and is the coefficient over √(3kT/m), with the density-of-states mass. It leaves out capture through excited or hydrogen-like states, other vibrations, Auger capture and light, so a real one can be far larger. The carrier is taken to be in its band, though many oxides trap holes by themselves. A host's atom between the sites, with an empty site beside it, has sometimes just swung aside by about 1 Å, with its bonds whole. A small v is a vacancy.", "notes_with_values_in_HSE06_unless_they_name_another_method": ["In this host HSE06 traps a hole with no defect, about 0.35 eV from its band's edge. So a defect binds one only by as much as its level is deeper than that.", "Some of these results are doubtful; see the notes after them."], "band_gap_eV": {"HSE06": 5.62, "DD-r²SCAN": 6.33, "HISS": 6.49, "r²SCAN": 4.47}, "level_above_valence_band_eV": {"HSE06": 2.41, "DD-r²SCAN": 2.81, "HISS": 2.97, "r²SCAN": 1.7}, "distance_between_the_minima_u½Å": {"HSE06": 5.1, "DD-r²SCAN": 5.07, "HISS": 5.02, "r²SCAN": 5.14}, "longest_move_of_an_atom_Å": {"HSE06": 0.57, "DD-r²SCAN": 0.56, "HISS": 0.57, "r²SCAN": 0.57}, "part_of_each_relaxation_energy_from_ions_beyond_the_cell_eV": 0.29, "states": [{"charge": -1, "net_spin_μB": 1, "structure_in_HSE06": "One Y lies on a 7-fold site of Zr, with 7 O at 2.19 to 2.37 Å and 1 H at 2.41 Å. One H lies between the sites, with 1 O at 1.52 Å. Those two atoms are 2.41 Å apart.", "relaxation_energy_eV": {"HSE06": 1.78, "DD-r²SCAN": 1.87, "HISS": 2.0, "r²SCAN": 1.55}, "phonon_energy_meV": {"HSE06": 23, "DD-r²SCAN": 24, "HISS": 25, "r²SCAN": 22}, "Huang_Rhys_factor": {"HSE06": 70.0, "DD-r²SCAN": 69.0, "HISS": 72.0, "r²SCAN": 61.0}}, {"charge": -2, "net_spin_μB": 0, "structure_in_HSE06": "One Y lies on a 7-fold site of Zr, with 7 O at 2.22 to 2.45 Å and 1 H at 2.39 Å. One H lies between the sites, with 1 Hf at 2.02 Å, 1 Zr at 2.06 Å, 5 O at 2.19 to 2.40 Å and 1 Y at 2.39 Å. Those two atoms are 2.39 Å apart. Of the host's other atoms, these have drawn together: Hf–O from 3.28 to 2.32 Å.", "relaxation_energy_eV": {"HSE06": 2.55, "DD-r²SCAN": 2.55, "HISS": 2.69, "r²SCAN": 2.33}, "phonon_energy_meV": {"HSE06": 32, "DD-r²SCAN": 32, "HISS": 33, "r²SCAN": 31}, "Huang_Rhys_factor": {"HSE06": 74.0, "DD-r²SCAN": 73.0, "HISS": 75.0, "r²SCAN": 69.0}}], "electron_capture": {"reaction": "Y_Zr–H_i(-1) + e⁻ → Y_Zr–H_i(-2)", "centre": "repulsive", "energy_released_eV": {"HSE06": 3.21, "DD-r²SCAN": 3.52, "HISS": 3.52, "r²SCAN": 2.76}, "barrier_rests_on_an_extended_curve_in": "HSE06 and r²SCAN", "barrier_on_the_curves_eV": {"HSE06": 0.04, "HISS": 0.07, "r²SCAN": 0.02}, "Marcus's_barrier_eV": {"HSE06": 0.13, "DD-r²SCAN": 0.2, "HISS": 0.15, "r²SCAN": 0.09}, "emitted_light_eV": {"HSE06": 0.66, "DD-r²SCAN": 0.97, "HISS": 0.83, "r²SCAN": 0.44}, "its_width_at_0_K_eV": {"DD-r²SCAN": 0.64}, "absorbed_light_that_frees_the_carrier_eV": {"HSE06": 4.99, "DD-r²SCAN": 5.39, "HISS": 5.52, "r²SCAN": 4.31}, "direct_multiphonon_cross_section_at_300_K_cm²": {"HSE06": 3e-18, "DD-r²SCAN": 4e-19, "HISS": 1.2e-18, "r²SCAN": 6.1e-18}, "its_range_among_the_hybrids_in_decades": 0.9, "in_HSE06": {"coupling_eV_per_u½Å": 0.0037, "coupling_taken_at": "Y_Zr–H_i(-2)", "Sommerfeld_factor_at_300_K": 0.015, "coefficient_at_300_K_cm³_per_s": 2.6e-11, "cross_section_cm²": {"150 K": 5.1e-19, "450 K": 6.6e-18}, "its_activation_energy_near_300_K_eV": 0.06}}, "hole_capture": {"reaction": "Y_Zr–H_i(-2) + h⁺ → Y_Zr–H_i(-1)", "centre": "attractive", "energy_released_eV": {"HSE06": 2.41, "DD-r²SCAN": 2.81, "HISS": 2.97, "r²SCAN": 1.7}, "barrier_rests_on_an_extended_curve_in": "r²SCAN", "barrier_on_the_curves_eV": {"r²SCAN": 0.01}, "Marcus's_barrier_eV": {"HSE06": 0.01, "DD-r²SCAN": 0.04, "HISS": 0.04, "r²SCAN": 0.01}, "emitted_light_eV": {"HSE06": 0.63, "DD-r²SCAN": 0.94, "HISS": 0.98, "r²SCAN": 0.16}, "its_width_at_0_K_eV": {"HSE06": 0.49, "DD-r²SCAN": 0.51, "HISS": 0.53}, "absorbed_light_that_frees_the_carrier_eV": {"HSE06": 4.96, "DD-r²SCAN": 5.36, "HISS": 5.66, "r²SCAN": 4.03}, "doubts_on_the_cross_section": "With the coupling at Y_Zr–H_i(-2) instead, HSE06 gives 4.8e-15 cm². A value over 1.7e-14 cm² passes what s-wave scattering allows at 300 K, so it only shows that the capture is very fast.", "direct_multiphonon_cross_section_at_300_K_cm²": {"HSE06": 6.1e-14, "DD-r²SCAN": 2.5e-15, "HISS": 2.7e-15, "r²SCAN": 1.2e-12}, "its_range_among_the_hybrids_in_decades": 1.4, "in_HSE06": {"coupling_eV_per_u½Å": 0.029, "coupling_taken_at": "Y_Zr–H_i(-1)", "Sommerfeld_factor_at_300_K": 18.0, "coefficient_at_300_K_cm³_per_s": 4.5e-07, "cross_section_cm²": {"150 K": 7.3e-14, "450 K": 6.6e-14}, "its_activation_energy_near_300_K_eV": 0.0}}, "agreement_between_methods": {"the_level_lies": {"in the gap's lower half": "HSE06, DD-r²SCAN, HISS and r²SCAN"}, "the_lower_barrier_on_the_curves_is": {"the electron's": "HSE06, DD-r²SCAN and HISS", "neither, within 0.05 eV or both too high": "r²SCAN"}, "the_electron's_capture_is": {"inverted": "HSE06, DD-r²SCAN, HISS and r²SCAN"}, "the_hole's_capture_is": {"inverted": "HSE06, DD-r²SCAN, HISS and r²SCAN"}, "range_of_λ_among_the_hybrids_as_percent_of_its_mean": 8}, "atoms_in_HSE06": {"orbital_that_takes_the_carrier": "By Löwdin's projections at x = 0.4 and one k-point, which can make like atoms differ, it has 32% on H1 (mostly s), 23% on O1 (mostly p) and 11% on Hf1 (mostly d), and 2% on the half of the atoms that is furthest from the defect.", "bonds_and_near_distances_that_change_most_Å_from_-1_to_-2": ["Hf2–O1 3.098 → 2.319", "O1–H1 1.516 → 2.186", "Zr1–H1 2.379 → 2.058", "O12–Zr1 2.239 → 2.431", "Hf1–H1 2.210 → 2.019", "Hf2–O13 2.132 → 2.301"], "columns": "atom | place at x = 0, in Å from the defect's middle | move to x = 1, in Å | moments at x = 0 and 1, in μB | Bader charges likewise", "nearest_atoms": ["Y1 | -0.16 -1.19 -0.13 | 0.05 0.12 0.01 | 0.02 0.00 | 2.27 2.26", "H1 | 0.16 1.19 0.13 | 0.16 0.06 0.18 | 0.26 0.00 | -0.09 -0.56", "O1 | 0.80 0.53 -1.08 | 0.30 -0.30 -0.38 | 0.27 0.00 | -1.27 -1.39", "O2 | 1.29 -2.24 1.16 | 0.01 0.02 0.00 | 0.00 0.00 | -1.40 -1.41", "Hf1 | 0.17 1.53 2.31 | 0.01 0.01 -0.01 | 0.14 0.00 | 2.71 2.71", "O3 | -1.29 -2.61 -1.49 | 0.03 0.04 0.01 | 0.00 0.00 | -1.41 -1.41", "O4 | -1.99 -0.13 -0.96 | 0.05 0.03 -0.02 | 0.00 0.00 | -1.37 -1.38", "O5 | -0.77 -0.20 1.85 | 0.01 0.00 0.04 | 0.04 0.00 | -1.38 -1.38", "O6 | -1.46 -2.60 1.16 | 0.02 0.03 -0.01 | 0.00 0.00 | -1.40 -1.40", "O7 | 1.27 2.97 1.11 | 0.03 0.08 0.03 | 0.05 0.00 | -1.39 -1.39", "O8 | -1.46 2.55 1.10 | 0.00 0.00 -0.01 | 0.04 0.00 | -1.39 -1.39", "O9 | 1.48 -2.25 -1.48 | 0.02 -0.08 0.02 | 0.00 0.00 | -1.39 -1.38", "Zr1 | 2.49 1.54 -0.19 | -0.17 -0.06 0.06 | 0.02 0.00 | 2.74 2.67", "O10 | 1.91 0.49 1.60 | 0.04 0.00 0.10 | 0.02 0.00 | -1.39 -1.38", "Hf2 | 2.80 -1.18 -2.72 | -0.11 0.14 0.13 | 0.01 0.00 | 2.78 2.79", "O11 | 1.91 0.50 -3.50 | -0.02 -0.03 -0.23 | 0.01 0.00 | -1.38 -1.36", "O12 | 4.06 2.52 -1.45 | -0.01 0.00 -0.03 | 0.00 0.00 | -1.39 -1.39", "O13 | 3.84 -2.54 -3.98 | -0.04 0.04 0.02 | 0.00 0.00 | -1.39 -1.40"]}, "curves_in_HSE06": {"columns": "x | Q in u½Å | the cell's energy in eV above its own minimum, of Y_Zr–H_i(-1) | of Y_Zr–H_i(-2). Brackets mark a point that the curve leaves out, as one charge's electrons are changing their state there or before it, and a dash one that wasn't obtained.", "points": ["-0.64 | -3.27 | 0.538 | (4.129)", "-0.29 | -1.50 | 0.132 | (3.361)", "0.00 | 0.00 | 0.000 | 2.260", "0.20 | 1.02 | 0.065 | 1.530", "0.40 | 2.04 | 0.256 | 0.907", "0.60 | 3.06 | 0.563 | 0.428", "0.80 | 4.08 | 0.977 | 0.115", "1.00 | 5.10 | 1.491 | 0.000", "1.23 | 6.25 | 2.197 | 0.182", "1.40 | 7.14 | (2.869) | 0.646", "1.56 | 7.97 | – | 1.457", "1.71 | 8.72 | – | 2.671"]}, "host_crystal": {"primitive_cell_Å": ["0.0000 5.0511 0.0000", "-0.0077 0.0000 5.0781", "5.2654 0.0000 -0.0080"], "supercell_matrix": [[-2, 1, -1], [1, -2, -1], [-1, -2, 1]], "nearest_image_Å": 12.5, "means_over_directions_in_r²SCAN": {"optical_permittivity": 4.88, "static_permittivity": 23.6, "mean_longitudinal_optical_phonon_meV": 83}, "masses_of_one_band_and_valley_in_HSE06": {"electron": {"density_of_states": 1.8, "harmonic_mean": 1.8}, "hole": {"density_of_states": 2.5, "harmonic_mean": 1.7}}}, "notes_on_the_results": {"notes_with_values_in_HSE06_unless_they_name_another_method": ["This Y_Zr–H_i(-1) lies 0.23 eV above the lowest that was found at that charge, and so is metastable. The level between the two charges' lowest states is at 2.64 eV from the valence band's edge.", "Y_Zr–H_i(-1) is never the lowest charge (a negative U), by at least 1.40 eV: 0 and -2 are equal at 4.04 eV from the valence band's edge."]}, "run_times": ["HSE06 relaxation and search for lower electronic states in our DFT code, 4 runs (145 atoms): 28 to 33 s each on one H100.", "HSE06 in our DFT code: both charges' relaxations, the points of both curves, and the searches for lower electronic states (145 atoms): 194 s on one H100.", "HSE06 relaxation of the perfect supercell, and band edges in the primitive cell, in our DFT code (144 atoms): 24 s on one H200.", "HSE06 electron–phonon couplings with the band edges in our DFT code (145 atoms): 144 s on one H100.", "DD-r²SCAN in our DFT code: both charges' relaxations, the points of both curves, and the searches for lower electronic states (145 atoms): 235 s on one H100.", "DD-r²SCAN relaxation of the perfect supercell, and band edges in the primitive cell, in our DFT code (144 atoms): 24 s on one H200.", "HISS in our DFT code: both charges' relaxations, the points of both curves, and the searches for lower electronic states (145 atoms): 270 s on one H100.", "HISS relaxation of the perfect supercell, and band edges in the primitive cell, in our DFT code (144 atoms): 34 s on one H200.", "r²SCAN in our DFT code: both charges' relaxations, the points of both curves, and the searches for lower electronic states (145 atoms): 888 s on 32 vCPUs (AMD EPYC 9755).", "r²SCAN relaxation of the perfect supercell, and band edges in the primitive cell, in our DFT code (144 atoms): 17 s on 32 vCPUs (AMD EPYC)."]}